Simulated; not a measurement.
{"formula": "YV2Ru2", "space_group": "I4/mmm", "property": "magnetocrystalline anisotropy and orbital moments", "method": {"name": "r²SCAN with spin–orbit coupling, in the projected form, by second variation, summed by tetrahedra", "program": "dft", "known_error": "On 20 ferromagnetic metals in our tests, given their measured structures and orders, it had the measured easy direction for 16 and the anisotropy constant within a factor of two for 10, but another order can reverse its sign. r²SCAN has no unique form for spins that can tilt. On 60 random magnets with small cells, in the DFT code but with smearing, older PAW data and coarser k-meshes, the spin–orbit part in its multicollinear form, which we trust less, differed from the projected form's by a median of 21%, and had the other sign for 6. In the projected form, second variation came within 10% of self-consistent runs for 56 of the 58 of those that had both."}, "notes": ["In the calculated order, spins are opposed in all of the V–V pairs at 2.92 Å and in none at 4.13 Å. The real crystal's pattern can be another.", "The anisotropy is for 0 K, and includes the dipolar energy. We haven't tested the orbital moments against measurements."], "caution": "The crystal's structure or ground state is in some doubt; see the notes after the results.", "structure": {"cell": {"a": 4.129, "c": 10.312}, "sites": [["Y", "2a", 0, 0, 0], ["V", "4d", 0, 0.5, 0.25], ["Ru", "4e", 0, 0, 0.3746]], "relaxed_in": "r²SCAN", "starting_structure": "a calculated one from the Alexandria database"}, "values": {"anisotropy_constant_MJ_per_m3": 0.11, "anisotropy_energy_meV_per_magnetic_atom": 0.03, "easy_axis": "c", "direction_is_clear_of_the_k_point_error": true, "orbital_moments_μB": {"spins along c": {"V": -0.006}, "spins along a": {"V": -0.008}}}, "ground_state": {"method": "r²SCAN", "program": "dft", "energy_above_hull_meV_per_atom": 74, "magnetic_order": "antiferromagnetic", "kind_of_order_is_decided_in_this_method": false}, "notes_on_the_results": {"notes": ["Spin–orbit coupling is added to the collinear state by second variation. In r²SCAN the spin moments within atomic spheres are V ±0.56 μB.", "The easy axis is c. Spins at right angles to it, along a, cost 0.0301 meV per magnetic atom more, so K = 0.110 MJ/m³, to within about 0.021 from the k-points and how they are summed.", "In meV per magnetic atom, the energy along a less that along c is made of +0.0270 from spin–orbit coupling in second variation with smearing, +0.0013 from removing the smearing and +0.0018 from the dipolar fields between the atoms (without a sample's shape). Half the change in each element's spin–orbit energy is Y −0.0156, V −0.0176, Ru +0.0625. That splits what two elements cause together equally between them, and would add up to the first part if second order were exact.", "Orbital moments are means over a site's atoms, projected on orthogonalised (Löwdin) atomic orbitals, in second variation, and positive where parallel to the atom's spin.", "The dipolar part is summed over the spin density of the run without spin–orbit coupling. It leaves out each atom's field on itself, taking an atom to be all the points that lie nearest to it. With touching spheres as the atoms, it would be +0.0025 meV per magnetic atom, in place of +0.0018.", "In its projected form, r²SCAN sees the spin density only along the direction that is being tested, so a tilt of the spins away from that direction has no exchange field.", "The finest k-mesh has 4,096 points. The directions' energies are summed on it by tetrahedra, which have no smearing but converge more slowly with the k-mesh. The density, the spin and orbital moments and the elements' shares have a Gaussian smearing of 0.1 eV. The PAW data and the cutoff, of 495 eV, are the defaults of the DFT code.", "The remaining notes are on the crystal's structure and ground state.", "The magnetic order is undecided, since the lowest states are too close to rank with confidence. DFT often gives a metal weak moments that the real one lacks, so this one's may not be real."]}, "run_times": {"this_property": ["r²SCAN single point (5 atoms, 512 k-points, spin-polarised): 33 s on 4 vCPUs (Intel Xeon).", "NumPy and SciPy, dipolar sum over the spin density: 4 s on 4 vCPUs (Intel Xeon).", "r²SCAN single point with force-theorem magnetic anisotropy, continued from the converged state, 2 runs (5 atoms, 512 k-points, spin-polarised): 66 s and 4.0 min (4,096-point k-mesh for the non-self-consistent bands) on 4 vCPUs (Intel Xeon).", "Together these used 23 vCPU-minutes."]}}